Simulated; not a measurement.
{"material": "amorphous SiO₂/largely crystalline HfO₂ with an oxide layer of 50% Sc and 50% Tc", "family": "dipole layers between amorphous silica and largely crystalline hafnia", "design": {"dopant": "Sc", "codopant": "Tc", "share": 50}, "added_cations_1e14_per_cm2": {"Sc": 3.63, "Tc": 3.63}, "method": "Learned potentials made this structure. NEP89 quenched the two films, and PET-MAD relaxed them, and then, with every mass set to 25 u, melted the middle of the stack at 5000 K, held it at 3200 K for 4.5 ps, cooled it to 1400 K in 9 ps and then to 100 K, and relaxed it. r²SCAN at 500 eV (PAW, Γ point, dipole correction) then relaxed it for up to 12 steps, towards 0.12 eV/Å. Atoms tagged 0 stayed where the potentials put them, and those tagged 2 moved as one body. The undoped stacks' and crystalline oxides' values were calculated beforehand in the DFT code, with the same PAW files. A threshold shift is the vacuum step of a blank, which is the same stack with a layer of HfO₂, less this stack's. In trials with Tc alone, no chain of bonds joined the silica to the hafnia in 8 of 11 cells. The shift of such a cell is that of two separate faces with the oxide between them, and not of a bonded gate stack.", "check_against_measurements": "This method missed its check: for six elements, differences between mean shifts were 0.32 V off, where 0.25 was allowed and predicting no change gives 0.44. That supports a large change's direction, and not its size. The other quantities are unchecked. Measured with Sc alone, in other stacks: −0.05 V for a whole film of its oxide, with fixed charge taken out (Adachi et al., ECS Transactions 11(4), 157, 2007). No measured shift was compared for Tc.", "limits": "There is no silicon channel, gate metal or fixed charge, and the layer was put at the interface by hand. The potentials have no explicit long-range electrostatics. PET-MAD's energies favour large dipoles more than r²SCAN's do, so it probably exaggerates differences between layers. The slab's free faces can set its gap. The melt's height is fixed by an assumed volume for each oxide, which the added thickness mostly repeats.", "note": "This is one small glass. Its step scatters from glass to glass by 0.6 to 1.2 V, depending on the layer, so only the mean of many is a prediction. A state's shares are as the DFT code divides it among the atoms, and another division would give other shares.", "zero_of_the_shifts": "The blank only adds HfO₂ to HfO₂, which should shift nothing, yet its vacuum step lies 0.26 ± 0.05 V from that of the stack with no layer, for an unknown cause. So the zero of these shifts is unsure by about that much, and those from the blank were mostly more negative than the measured ones. This layer's mean shift is negative from the blank and positive from the stack with no layer, so the calculation doesn't show which way it moves a threshold.", "threshold_shift_of_all_cells_V": {"mean": -0.241, "standard_error": 0.084, "cells": 105, "mean_from_the_stack_with_no_layer": 0.039}, "r2SCAN": {"vacuum_step_hafnia_less_silica_eV": -0.803, "slab_gap_eV": 1.077, "highest_filled_state_shares": {"O": 0.95, "Si": 0.0, "Hf": 0.05, "Sc": 0.0, "Tc": 0.0}, "lowest_empty_state_shares": {"O": 0.5, "Si": 0.01, "Hf": 0.01, "Sc": 0.01, "Tc": 0.48}, "threshold_shift_V": -0.69, "largest_force_left_eV_per_angstrom": 0.106, "dopants": {"Sc": {"effective_coordination_number": 5.07, "oxygen_bond_angstrom": 2.084, "share_of_its_oxygens_on_Si": 0.15, "share_of_its_oxygens_on_Hf": 0.8}, "Tc": {"effective_coordination_number": 4.05, "oxygen_bond_angstrom": 1.74, "share_of_its_oxygens_on_Si": 0.06, "share_of_its_oxygens_on_Hf": 0.47}}, "Si_O_Si_bridges": 42, "oxygens_on_one_Si": 12, "O_O_bonds": 0}, "HSE06_on_that_structure": {"vacuum_step_hafnia_less_silica_eV": -0.838, "slab_gap_eV": 2.024}, "structure_from_the_learned_potentials": {"cell_angstrom": [10.5, 10.5, 31.0], "elements": "O Si Si O O Si Si O O Si O O Si O O O O O Si O O O O O O O O O Si O O Si O O O Si Si O O O Si O O O Si O O Si O O Si Si Si O Si O O O O Si O O Si Si Si O Si Si O O O O Hf Hf O Hf Hf O O O Hf Hf O O O O O O O O O O Hf O O O Hf Hf Hf O O O O O O Hf O Hf O O O O O O O O O Hf Hf Hf O O O Hf O O O Hf O O Hf Hf Hf O O Hf O O Hf O O Hf O Hf O Sc O O Tc O Sc Sc O O O O O O O O Sc Tc O O Tc O O O O Tc O O", "tags": "1000101111101001001100001010101011101111000010000101110001101010001001101211121122121222121222211212211122211212112222212111111212112122221111221111111111111111111111111111", "positions_angstrom": [[10.19, 0.098, 10.16], [2.773, 7.508, 6.31], [5.548, 6.995, 7.114], [3.584, 1.217, 8.055], [3.214, 10.445, 13.399], [3.217, 6.475, 8.82], [0.085, 4.83, 10.736], [4.964, 2.241, 9.972], [2.955, 0.786, 10.73], [7.585, 8.262, 12.31], [7.635, 2.622, 9.442], [2.497, 7.604, 7.909], [3.418, 6.174, 20.849], [8.548, 8.969, 6.152], [0.393, 4.509, 6.888], [9.027, 1.389, 12.135], [6.854, 7.806, 7.626], [10.115, 5.268, 9.251], [4.049, 0.971, 9.538], [9.003, 8.491, 16.367], [9.142, 8.653, 8.722], [6.147, 5.694, 6.352], [2.276, 0.732, 5.922], [8.913, 0.657, 7.689], [1.389, 3.878, 11.033], [10.33, 0.14, 5.544], [0.429, 10.197, 12.797], [8.212, 4.478, 7.596], [9.761, 10.484, 11.738], [4.796, 1.503, 5.772], [9.326, 4.045, 11.399], [2.027, 4.667, 6.842], [2.878, 6.659, 10.367], [0.375, 2.912, 13.212], [4.91, 10.086, 9.624], [0.05, 9.358, 9.142], [6.126, 3.302, 9.643], [3.821, 5.417, 19.463], [6.28, 8.796, 11.546], [2.144, 7.856, 12.485], [6.69, 4.342, 7.053], [7.545, 0.778, 5.428], [4.416, 7.71, 6.157], [2.776, 3.269, 6.432], [5.993, 10.221, 10.823], [5.593, 3.934, 8.195], [2.401, 5.958, 5.874], [9.656, 5.201, 7.704], [9.346, 6.672, 7.093], [7.273, 7.922, 17.925], [8.824, 0.057, 6.157], [1.808, 3.481, 12.594], [1.575, 7.314, 11.101], [0.943, 8.388, 10.072], [1.202, 10.078, 6.25], [2.55, 5.073, 8.33], [4.798, 6.534, 8.474], [0.408, 6.243, 11.443], [6.224, 4.297, 10.92], [6.364, 1.635, 6.185], [7.484, 8.597, 13.973], [6.475, 1.238, 7.768], [9.354, 2.916, 12.608], [3.366, 1.736, 6.539], [7.773, 1.135, 8.751], [0.888, 9.844, 7.84], [3.634, 0.966, 12.23], [8.456, 7.984, 7.418], [6.737, 3.186, 5.94], [3.074, 2.441, 12.659], [7.362, 0.177, 10.029], [1.851, 8.677, 5.656], [6.204, 5.5, 20.108], [4.639, 2.175, 25.146], [5.725, 2.988, 16.911], [9.851, 0.604, 19.855], [5.113, 2.503, 21.513], [2.888, 1.026, 25.57], [7.594, 6.98, 20.325], [1.122, 4.034, 16.859], [2.886, 10.092, 24.042], [6.391, 10.091, 24.041], [5.453, 5.303, 14.039], [4.639, 3.428, 23.564], [4.986, 8.517, 19.241], [6.391, 8.718, 25.511], [9.889, 8.717, 25.522], [8.15, 8.68, 23.559], [8.22, 3.477, 17.268], [2.886, 6.279, 25.571], [5.772, 10.0, 16.948], [4.639, 0.703, 23.755], [9.886, 4.837, 24.047], [8.138, 5.956, 23.751], [6.39, 1.026, 25.569], [8.556, 9.551, 19.633], [8.333, 3.266, 21.525], [4.638, 7.425, 25.143], [1.776, 9.219, 13.846], [1.13, 8.679, 23.559], [8.141, 3.43, 23.562], [2.89, 9.886, 21.958], [6.353, 4.434, 21.874], [10.044, 1.852, 18.402], [1.138, 0.706, 23.754], [2.885, 4.839, 24.049], [4.637, 5.953, 23.756], [10.197, 3.872, 18.119], [1.046, 9.38, 15.763], [6.39, 3.467, 25.517], [2.273, 4.766, 13.434], [8.141, 0.706, 23.751], [6.3, 5.222, 18.1], [9.854, 4.602, 21.972], [1.137, 3.428, 23.567], [2.884, 8.718, 25.511], [6.388, 6.278, 25.57], [8.141, 2.173, 25.144], [6.388, 4.84, 24.046], [8.258, 8.636, 21.433], [4.64, 8.678, 23.559], [4.646, 0.547, 20.473], [2.865, 2.406, 21.237], [2.751, 4.28, 17.962], [9.955, 2.14, 21.137], [2.529, 7.613, 15.162], [7.934, 4.049, 19.716], [8.14, 7.425, 25.142], [10.057, 7.302, 14.196], [9.884, 3.465, 25.521], [9.223, 7.492, 18.879], [6.867, 4.888, 12.679], [1.135, 7.426, 25.143], [10.078, 7.626, 20.687], [9.885, 6.274, 25.571], [9.889, 10.087, 24.044], [9.888, 1.022, 25.572], [1.136, 5.954, 23.755], [4.556, 8.964, 21.315], [6.424, 9.446, 21.867], [9.829, 9.914, 21.915], [2.873, 1.101, 19.807], [2.888, 3.468, 25.522], [1.138, 2.172, 25.149], [3.091, 9.178, 17.624], [3.367, 5.815, 14.553], [3.839, 4.862, 16.263], [0.437, 8.386, 18.036], [1.851, 8.228, 16.959], [9.545, 5.792, 18.118], [1.122, 8.809, 21.426], [5.796, 5.146, 16.201], [8.835, 9.133, 11.84], [1.209, 10.395, 19.927], [7.223, 1.503, 18.764], [5.125, 7.289, 16.475], [1.176, 4.184, 19.475], [3.09, 2.371, 18.337], [7.781, 6.138, 15.439], [8.094, 3.519, 13.461], [1.113, 3.687, 21.437], [5.68, 8.478, 17.629], [6.888, 1.819, 21.674], [2.164, 6.586, 17.436], [8.604, 7.593, 15.001], [2.759, 5.088, 21.869], [4.936, 6.781, 21.231], [5.504, 3.316, 19.691], [5.267, 0.662, 11.987], [6.828, 3.056, 18.243], [7.683, 6.66, 12.3], [2.663, 7.606, 20.791]]}, "structure_after_r2SCAN": {"cell_angstrom": [10.5, 10.5, 31.0], "elements": "O Si Si O O Si Si O O Si O O Si O O O O O Si O O O O O O O O O Si O O Si O O O Si Si O O O Si O O O Si O O Si O O Si Si Si O Si O O O O Si O O Si Si Si O Si Si O O O O Hf Hf O Hf Hf O O O Hf Hf O O O O O O O O O O Hf O O O Hf Hf Hf O O O O O O Hf O Hf O O O O O O O O O Hf Hf Hf O O O Hf O O O Hf O O Hf Hf Hf O O Hf O O Hf O O Hf O Hf O Sc O O Tc O Sc Sc O O O O O O O O Sc Tc O O Tc O O O O Tc O O", "tags": "1000101111101001001100001010101011101111000010000101110001101010001001101211121122121222121222211212211122211212112222212111111212112122221111221111111111111111111111111111", "positions_angstrom": [[10.258, 0.141, 10.123], [2.773, 7.508, 6.31], [5.548, 6.995, 7.114], [3.584, 1.217, 8.055], [3.375, 10.547, 13.41], [3.217, 6.475, 8.82], [0.108, 4.865, 10.732], [4.986, 2.265, 9.961], [3.017, 0.807, 10.744], [7.73, 8.334, 12.302], [7.654, 2.623, 9.432], [2.497, 7.604, 7.909], [3.993, 6.356, 20.621], [8.548, 8.969, 6.152], [0.393, 4.509, 6.888], [9.157, 1.462, 12.12], [6.854, 7.806, 7.626], [10.115, 5.268, 9.251], [4.088, 0.982, 9.531], [9.479, 8.309, 16.266], [9.142, 8.653, 8.722], [6.147, 5.694, 6.352], [2.276, 0.732, 5.922], [8.913, 0.657, 7.689], [1.397, 3.896, 11.01], [10.33, 0.14, 5.544], [0.58, 10.276, 12.741], [8.212, 4.478, 7.596], [9.891, 10.562, 11.714], [4.796, 1.503, 5.772], [9.34, 4.125, 11.451], [2.027, 4.667, 6.842], [2.9, 6.646, 10.364], [0.463, 3.033, 13.24], [4.962, 10.101, 9.656], [0.05, 9.358, 9.142], [6.152, 3.316, 9.632], [4.344, 5.583, 19.236], [6.369, 8.879, 11.651], [2.238, 7.914, 12.418], [6.69, 4.342, 7.053], [7.545, 0.778, 5.428], [4.416, 7.71, 6.157], [2.776, 3.269, 6.432], [6.051, 10.262, 10.852], [5.593, 3.934, 8.195], [2.401, 5.958, 5.874], [9.656, 5.201, 7.704], [9.346, 6.672, 7.093], [7.663, 8.291, 17.78], [8.824, 0.057, 6.157], [1.888, 3.57, 12.572], [1.613, 7.335, 11.084], [0.949, 8.383, 10.054], [1.202, 10.078, 6.25], [2.55, 5.073, 8.33], [4.798, 6.534, 8.474], [0.446, 6.27, 11.439], [6.29, 4.341, 10.876], [6.364, 1.635, 6.185], [7.776, 8.589, 13.996], [6.475, 1.238, 7.768], [9.44, 2.972, 12.655], [3.366, 1.736, 6.539], [7.773, 1.135, 8.751], [0.888, 9.844, 7.84], [3.727, 1.057, 12.217], [8.456, 7.984, 7.418], [6.737, 3.186, 5.94], [3.139, 2.519, 12.619], [7.409, 0.182, 10.032], [1.851, 8.677, 5.656], [6.793, 5.695, 19.879], [5.279, 2.382, 24.938], [6.185, 3.271, 16.678], [10.447, 0.806, 19.695], [5.74, 2.687, 21.32], [3.528, 1.234, 25.362], [8.158, 7.2, 20.095], [1.568, 4.186, 16.698], [3.526, 10.299, 23.835], [7.031, 10.298, 23.833], [5.681, 5.45, 13.877], [5.279, 3.635, 23.356], [5.355, 8.844, 19.02], [7.031, 8.925, 25.303], [10.529, 8.924, 25.314], [8.79, 8.887, 23.352], [8.74, 3.644, 16.982], [3.526, 6.486, 25.364], [6.126, 10.251, 16.656], [5.279, 0.91, 23.547], [10.526, 5.044, 23.839], [8.778, 6.163, 23.544], [7.03, 1.233, 25.361], [9.111, 9.791, 19.458], [8.949, 3.509, 21.311], [5.278, 7.632, 24.935], [1.954, 9.296, 13.772], [1.77, 8.886, 23.352], [8.781, 3.637, 23.354], [3.513, 10.098, 21.719], [7.023, 4.679, 21.656], [10.518, 2.065, 18.255], [1.778, 0.914, 23.546], [3.525, 5.046, 23.842], [5.277, 6.16, 23.548], [10.623, 4.082, 17.955], [1.273, 9.455, 15.658], [7.03, 3.674, 25.309], [2.417, 4.874, 13.329], [8.781, 0.913, 23.543], [6.857, 5.46, 17.87], [10.474, 4.824, 21.762], [1.777, 3.635, 23.359], [3.524, 8.926, 25.303], [7.028, 6.485, 25.362], [8.781, 2.38, 24.937], [7.028, 5.047, 23.838], [8.873, 8.84, 21.245], [5.28, 8.885, 23.352], [5.304, 0.801, 20.327], [3.471, 2.602, 21.063], [3.18, 4.394, 17.836], [10.568, 2.356, 20.973], [2.841, 7.722, 15.029], [8.56, 4.212, 19.438], [8.78, 7.632, 24.934], [10.351, 7.297, 13.956], [10.524, 3.672, 25.313], [9.703, 7.722, 18.672], [7.076, 4.942, 12.568], [1.775, 7.634, 24.936], [10.628, 7.84, 20.47], [10.525, 6.481, 25.364], [10.529, 10.294, 23.837], [10.528, 1.229, 25.364], [1.776, 6.161, 23.548], [5.184, 9.159, 21.134], [7.038, 9.648, 21.672], [10.445, 10.119, 21.712], [3.486, 1.251, 19.691], [3.528, 3.675, 25.314], [1.778, 2.38, 24.941], [3.56, 9.401, 17.283], [3.612, 5.905, 14.404], [4.191, 5.076, 16.123], [0.966, 8.661, 18.008], [2.269, 8.395, 16.822], [10.052, 6.044, 17.873], [1.714, 8.992, 21.208], [6.129, 5.331, 16.046], [8.948, 9.228, 11.819], [1.8, 10.598, 19.742], [7.638, 1.688, 18.44], [5.561, 7.519, 16.302], [1.657, 4.393, 19.293], [3.598, 2.508, 18.198], [8.177, 6.048, 15.222], [8.166, 3.536, 13.498], [1.712, 3.871, 21.25], [6.066, 8.764, 17.415], [7.528, 2.047, 21.48], [2.631, 6.808, 17.374], [8.965, 7.532, 14.869], [3.395, 5.266, 21.668], [5.521, 6.982, 20.959], [6.108, 3.56, 19.499], [5.36, 0.76, 11.972], [7.346, 3.27, 17.98], [7.868, 6.741, 12.216], [3.217, 7.769, 20.614]]}, "run_times": ["melt and quench of 2 cells with the learned potential PET-MAD, 64 runs (172 atoms): 2,296 to 7,483 s each on 4 vCPUs (AMD EPYC, Intel Xeon).", "r²SCAN relaxation, 128 runs (172 atoms): 174 to 1,281 s each on 16 vCPUs (AMD EPYC, Intel Xeon).", "HSE06 single point, 4 runs (172 atoms): 741 to 2,002 s each on 16 vCPUs (AMD EPYC, Intel Xeon)."]}